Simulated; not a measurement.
{"formula": "HgBeTe2", "space_group": "Pmc2_1", "property": "lattice thermal conductivity", "of": {"temperature_K": 600}, "method": {"name": "the phonons' Boltzmann equation with three-phonon, four-phonon and isotope scattering, and wave-like tunnelling between branches, on forces from r²SCAN+rVV10", "program": "The DFT code, phono3py 4.13 and FourPhonon 1.3, with our own scripts for the force constants", "known_error": "In our tests near 300 K, some in PBEsol, crystals that were too anharmonic for this method or had imaginary modes came out at 0.3 to 4 times the measured value."}, "notes": ["Hg and Be are ordered here on sites with like surroundings, over which a real sample may mix them at random. The conductivity is the ordered model's. Scattering by disorder is left out, so the disordered alloy's may be several times lower, above all where it mixes unlike masses.", "An element's sites are numbered in the order in which the structure lists them.", "Wavevectors q are in the reciprocal axes of the conventional cell.", "The values leave out spin–orbit coupling.", "The remaining notes are on the crystal's structure and ground state.", "Without spin–orbit coupling, a narrow gap in r²SCAN+rVV10 of a compound of Sb, Te, Hg or Tl can be too wide as well as too narrow.", "With spin–orbit coupling a gap in r²SCAN+rVV10 is usually too narrow, so it needn't be nearer the real one than the gap without."], "caution": "Some of these results are doubtful; see the notes after them.", "structure": {"cell": {"a": 4.214, "b": 7.481, "c": 7.079}, "sites": [["Hg", "2a", 0, 0.1721, 0], ["Be", "2b", 0.5, 0.343, 0.4889], ["Te", "2a", 0, 0.19, 0.3944], ["Te", "2b", 0.5, 0.3668, 0.8352]], "relaxed_in": "r²SCAN+rVV10", "starting_structure": "a calculated one from the Alexandria database"}, "values": {"conductivity_W_per_m_K": null}, "ground_state": {"method": "r²SCAN+rVV10", "program": "dft", "energy_above_hull_meV_per_atom": 36, "magnetic_order": "none"}, "notes_on_the_results": {"notes": ["The conductivity isn't settled, since in displacements as large as thermal motion's at 600 K the cubic forces are 31.3% of the harmonic ones, and we trust force constants of the lattice at rest only up to 30%. Its phonons' widths are on average 5.6% of their frequencies. The fitted force constants give no imaginary phonon.", "The solution itself came to 0.94 W/(m K), as a mean over directions. That and the figures below may be far off, and count as no values. In our tests, crystals that were too anharmonic mostly came out at 0.4 to 0.9 times their measured conductivities, but CuI at 4 times. The force constants were fitted to the forces in 178 randomly displaced supercells, with Born charges found by perturbation theory with r²SCAN.", "By direction, the solution came to 1.32 W/(m K) along a, 0.74 along b and 0.77 along c.", "The heat capacity is 1.45 MJ/(m³ K). In displacements as large as classical thermal motion's, the cubic forces are 31% of the harmonic ones. The strongest bonds set that figure, which says little of a loosely held atom. Over all the modes, most of which carry little heat, the phonons' widths are on average 5.6% of their frequencies. Four-phonon collisions make 32% of the scattering of those that carry the heat.", "Half of the heat is carried by phonons below 25 cm⁻¹, and nine tenths below 96, in a spectrum that reaches 478 and whose widest gap runs from 160 to 370. Half is carried by free paths of over 16 nm, in modes that hold 0.67% of the heat capacity. Half is carried by phonons that are faster than 1.6 km/s, and half by those that live longer than 11 ps. These medians follow whichever modes still carry the heat, so more scattering can raise them.", "By frequency, in steps of 20 cm⁻¹ from zero, the shares of the heat are 39, 25, 11, 11, 5, 3 and 2%, with 3% above 140. By branch, counted from the lowest at each wavevector, the first 6 carry 21, 23, 12, 7, 5 and 2%, and the other 18 together 29%.", "These are the 8 modes with the largest shares of the heat on this mesh of 1,377 wavevectors, each with its number of equivalent wavevectors, its frequency, speed and lifetime, and their joint share: branch 1 at q = (1/17, 0, 0), ×2, 8 cm⁻¹, 1.7 km/s, 230 ps, 3.6%; branch 3 at q = (0, 1/9, 0), ×2, 17 cm⁻¹, 3.4 km/s, 41 ps, 2.8%; branch 2 at q = (0, 1/9, 0), ×2, 8 cm⁻¹, 1.7 km/s, 160 ps, 2.8%; branch 2 at q = (0, 0, 1/9), ×2, 9 cm⁻¹, 1.6 km/s, 170 ps, 2.7%; branch 1 at q = (1/17, 0, 1/9), ×4, 12 cm⁻¹, 1.6 km/s, 82 ps, 2.2%; branch 4 at q = (0, 1/9, 1/9), ×4, 25 cm⁻¹, 3.1 km/s, 21 ps, 2.1%; branch 1 at q = (0, 0, 1/9), ×2, 8 cm⁻¹, 1.5 km/s, 150 ps, 2.1%; branch 2 at q = (1/17, 0, 0), ×2, 8 cm⁻¹, 1.7 km/s, 130 ps, 2.0%. The modes nearest Γ also stand for the longer waves that the mesh misses, so their shares, and those of the lowest frequencies, depend on the mesh. The four-phonon rates are sampled at random, so the lifetime and share of a mode that is scattered mostly that way can be far off.", "It would be 57% higher without four-phonon scattering, the same with one isotope of each element, and 1% lower by relaxation times, which treat every collision as resisting the flow. Tunnelling between modes gives 10% of it, or 0.09 W/(m K), which is left out of the shares of the heat above. Our own correction for the longest sound waves, which phono3py's mesh samples poorly, gives 13% of the conductivity. In grains of 100 nm, whose walls scatter every phonon, it is 0.70 W/(m K), or 74% as much. That includes 0.09 W/(m K) of tunnelling, which was calculated again with the walls' scattering added to the modes' widths. Of the heat in those grains, tunnelling aside, half is carried below 39 cm⁻¹ and nine tenths below 106, and the lowest three branches carry 43%. With tunnelling, the conductivity within such a grain is 1.05 W/(m K) along a, 0.51 along b and 0.54 along c. Tunnelling isn't calculated again for the mean values without four-phonon scattering and with one isotope of each element, but is held at 0.09 W/(m K).", "By the fitted force constants, the lowest optical mode at Γ is 23 cm⁻¹, moving the atoms mostly along a, with 76% of its kinetic energy on Hg and 24% on Te (24% on Te2); and the lowest mode of the waves that double the cell, at q = (0, 1/2, 0), is 20 cm⁻¹, moving the atoms mostly along a, with 64% of its kinetic energy on Hg and 35% on Te (24% on Te2 and 11% on Te1). Under 40 cm⁻¹ the fit can be off by tens of cm⁻¹, and can hide a weak instability. A mode can be low because its atoms are heavy, so these shares needn't show which atom is held most loosely.", "At 600 K its phonons are strongly damped. Heat then also shifts their frequencies, which is left out, and can change the value by a third or more.", "A separate calculation of its harmonic spectrum, by frozen waves, found no imaginary mode at its own wavevectors."]}, "run_times": {"this_property": ["Drawing of randomly displaced supercells: 2 s on 4 vCPUs (AMD EPYC).", "r²SCAN+rVV10 single point, 160 runs: from 6 s (24 atoms, 12 k-points) to 39 s (40 atoms, 12 k-points) on 16 vCPUs, summing to 28 min.", "r²SCAN+rVV10 single point, 22 runs: from 15 s (24 atoms, 2×2×2 k-mesh) to 20 s (32 atoms, 6 k-points) on 4 vCPUs (AMD EPYC), summing to 6.2 min.", "r²SCAN DFPT permittivity and Born charges with their ground state (8 atoms, 108 k-points, 500-point k-mesh for the density and further k-points of its own for the field's response): 64 s on 16 vCPUs (AMD EPYC).", "phono3py and FourPhonon, phonon Boltzmann transport with three-phonon scattering and randomly sampled four-phonon processes, after a fit of force constants to given forces (8 atoms, 1,377 three-phonon q-points): 2.8 min on 16 vCPUs (AMD EPYC).", "Together these used 8.9 vCPU-hours."]}}